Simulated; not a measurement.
{"formula": "Zr2CrZn16", "space_group": "R3m", "property": "magnetic ground state among collinear orders", "method": {"name": "r²SCAN", "program": "dft", "known_error": "On metals of V to Ni other than oxides and halides in our tests, it told rightly whether a magnet has a net moment or is an antiferromagnet in 82 of 96, made strong magnets' net moments 14% too large on average, and gave moments to 13 of 22 that have no magnetic order. Its competing phases and elements may have used any of our builds. Put on one zero, their energies agreed within 0.13 meV per atom in nine of ten, but about one magnetic run in fifty ended in another state."}, "notes": ["The moments are spins alone, and a site's is that within a sphere whose radius is about 0.4 of its atom's shortest bond.", "A label such as Zr1 counts that element's sites, in the structure's order.", "The polarisation is averaged over about 0.1 eV.", "Moments that are too large can reverse the polarisation's sign, as they do in iron.", "r²SCAN puts the magnetic metals Cr, Fe and Co too low in energy beside many of their compounds, so one that has been made can seem unstable, most of all where that element is among its competing phases.", "In our tests r²SCAN made most magnetic metals' net moments too large, a few by over half. A weak moment can be several times too large, and even a large one may not be real."], "caution": "Some of these results are doubtful; see the notes after them.", "values": {"magnetic_order": "ferromagnetic", "kind_of_order_is_decided_in_this_method": true, "net_moment_μB_per_formula_unit": 4.28, "magnetisation_T": 0.18, "site_moments_μB": {"Zr1": -0.05, "Zr2": 0.14, "Cr": 3.57}, "spin_polarisation_at_fermi_level_percent": 14, "list_of_orders": [{"order": "parallel spins", "energy_meV_per_magnetic_atom": 0}, {"order": "spins opposed in 1/3 of the Cr–Cr pairs at 6.60 Å", "energy_meV_per_magnetic_atom": 0.1}, {"order": "spins opposed in all of the Cr–Cr pairs at 6.60 Å", "energy_meV_per_magnetic_atom": 15.2}, {"order": "spins opposed in half of the Cr–Cr pairs at 6.60 Å", "energy_meV_per_magnetic_atom": 25}]}, "structure": {"cell": {"a": 8.735, "c": 12.789}, "sites": [["Zr", "3a", 0, 0, 0], ["Zr", "3a", 0, 0, 0.3251], ["Cr", "3a", 0, 0, 0.5642], ["Zn", "3a", 0, 0, 0.7714], ["Zn", "9b", 0.1642, 0.8358, 0.1417], ["Zn", "9b", 0.167, 0.833, 0.4929], ["Zn", "9b", 0.1755, 0.8245, 0.8423], ["Zn", "18c", 0.0353, 0.3685, 0.3257]], "relaxed_in": "r²SCAN", "starting_structure": "a calculated one from the Alexandria database"}, "ground_state": {"method": "r²SCAN", "program": "dft", "energy_above_hull_meV_per_atom": 38}, "notes_on_the_results": {"notes": ["By their coarse meshes of k-points, the list's energies can be several meV off.", "This is the lowest state found from five collinear starts. The list's distances and energies, per Cr, are from rougher runs with fewer k-points, on the structure relaxed from parallel spins. With the two compared states relaxed and with the full k-points, the best other state lies 4.1 meV per Cr higher. The list leaves out further states, from +29 up."]}}